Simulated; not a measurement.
{"formula": "Ag3VSe2S2", "space_group": "Cmm2", "property": "relaxed structure and formation energy", "method": {"name": "r²SCAN+rVV10", "program": "dft", "known_error": "On compounds with a large volume per atom in our tests, it missed measured formation enthalpies by 0.06 eV per atom and volumes by 1.7% on average. Its competing phases and elements may have used one too. Put on one zero, their energies agreed within 0.13 meV per atom in nine of ten, but about one magnetic run in fifty ended in another state."}, "notes": ["A learned potential took the relaxation's first steps, and DFT finished it. No distortion of lower symmetry was looked for, except any that an order of spins or orbitals brings, so the crystal may be unstable against one.", "The hull is built from a list of measured and predicted phases of these elements, in the same method. Most of those were relaxed by a learned potential and then loosely by DFT, which in a few left the potential's cell as it was.", "In our tests the cohesive energies of 22 transition metals missed by 0.4 eV per atom on average, and a compound carries its elements' errors in proportion.", "A label such as Ag1 counts that element's sites, in the structure's order.", "The formation energy is relative to fcc Ag, bcc V, trigonal Se and orthorhombic S₈.", "Our list of phases has no other structure of this formula, so none was compared.", "r²SCAN+rVV10 puts Cu's and Ag's filled d levels too high, so such a compound's gap is typically 0.6 to 1.1 eV too narrow, and can close."], "values": {"formation_energy_eV_per_atom": -0.376, "energy_above_hull_meV_per_atom": 102, "cohesive_energy_eV_per_atom": 3.63, "band_gap_eV": 0.79, "gap_is_direct": false, "least_direct_gap_eV": 1.02, "density_g_per_cm3": 4.6, "volume_Å3_per_atom": 26.91, "magnetic_order": "none", "dimensions_of_bonding": 3, "is_polar": true, "nearest_neighbours_Å": {"V–S": 2.22, "V–Se": 2.4, "Ag–S": 2.46}, "neighbours": {"Ag1": "2 S at 2.48 Å, 2 Se at 2.56 Å and 2 V at 2.99 and 3.00 Å [AgS₂Se₂ tetrahedron, angles 94 to 116°]", "Ag2": "2 S at 2.46 Å, 2 Se at 2.58 Å and 2 V at 3.00 Å [AgS₂Se₂ tetrahedron, angles 97 to 117°]", "V": "2 S at 2.22 Å, 2 Se at 2.40 Å and 6 Ag (1 at 2.99 and 5 at 3.00 Å) [VS₂Se₂ tetrahedron]", "Se": "1 V at 2.40 Å and 3 Ag (1 at 2.56 and 2 at 2.58 Å)", "S": "1 V at 2.22 Å and 3 Ag (2 at 2.46 and 1 at 2.48 Å)"}, "lowest_mixture_of_other_formulas": [{"formula": "Ag2V3SeS6", "space_group": "P-62m", "share_of_atoms": 0.5, "formation_energy_eV_per_atom": -0.84, "structure_is_by_analogy": true}, {"formula": "Ag2Se", "space_group": "P2_12_12_1", "share_of_atoms": 0.375, "formation_energy_eV_per_atom": -0.125, "structure_is_from": "the Materials Project"}, {"formula": "AgSe2", "space_group": "Pa-3", "share_of_atoms": 0.125, "formation_energy_eV_per_atom": -0.088, "structure_is_by_analogy": true}], "energy_above_that_mixture_meV_per_atom": 102}, "structure": {"cell": {"a": 8.184, "b": 8.775, "c": 5.996}, "sites": [["Ag", "2a", 0, 0, 0], ["Ag", "4c", 0.25, 0.25, 0.5033], ["V", "2a", 0, 0, 0.4994], ["Se", "4d", 0.2411, 0, 0.7286], ["S", "4e", 0, 0.2061, 0.2837]], "relaxed_in": "r²SCAN+rVV10", "before_relaxation": {"source": "a calculated one from the Open Quantum Materials Database", "space_group": "Cmm2", "cell": {"a": 8.47, "b": 8.786, "c": 6.112}, "sites": [["Ag", "2a", 0, 0, 0], ["Ag", "4c", 0.25, 0.25, 0.4927], ["V", "2a", 0, 0, 0.4964], ["Se", "4d", 0.2327, 0, 0.7237], ["S", "4e", 0, 0.2077, 0.2834]]}}, "notes_on_the_results": {"notes": ["Through its 2 Se and 2 S, each Ag shares edges with 2 V, and corners with 8 Ag (Ag–Se/S–Ag 111 to 119°). Through its 2 Se and 2 S, V shares edges with 6 Ag.", "No lower state came from starting with parallel spins.", "The band gap is indirect, from the zone-boundary point k = (0, 1, 0.5) to Γ. The least direct gap lies at the zone-boundary point k = (0, 1, 0). Here k is in the reciprocal axes of the conventional cell."]}, "run_times": {"relaxation_and_ground_state": ["The learned potential PET-OMat, first guess at the structure, which DFT may not use (8 atoms): 12 s on 4 vCPUs (AMD EPYC).", "r²SCAN+rVV10 single point, 5 runs (8 atoms): from 10 s (54 k-points, light settings) to 33 s (256 k-points) on 4 vCPUs (AMD EPYC), summing to 96 s.", "r²SCAN+rVV10 relaxation (8 atoms, 96 k-points, 6 steps): 13 s on 16 vCPUs (AMD EPYC).", "r²SCAN+rVV10 single point with band energies (8 atoms, 108 k-points, bands at 118 k-points): 12 s on 16 vCPUs (AMD EPYC).", "r²SCAN+rVV10 single point with band energies (8 atoms, 108 k-points, bands at 22 k-points): 20 s on 4 vCPUs (AMD EPYC).", "Together these used 15 vCPU-minutes."]}}